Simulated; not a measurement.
{"formula": "Ca2ZnAsN", "space_group": "P2_1/m", "property": "lattice thermal conductivity", "of": {"temperature_K": 300}, "method": {"name": "the phonons' Boltzmann equation with three-phonon, four-phonon and isotope scattering, and wave-like tunnelling between branches, on forces from r²SCAN", "program": "The DFT code, phono3py 4.13 and FourPhonon 1.3, with our own scripts for the force constants", "known_error": "In our test of r²SCAN near 300 K on 44 crystals that are bonded in three dimensions, it lay typically 13% above single crystals' measured values and 50% above polycrystals', and one in ten was off by a factor of 2."}, "notes": ["The crystal is taken as perfectly ordered, and any mixing of its elements on one kind of site, as in a solid solution, would usually lower the conductivity, and greatly if their masses differ widely.", "The conductivity is a mean over directions, for the perfect lattice as it is at 0 K, whether or not that survives to this temperature.", "The force constants were fitted to the forces in 142 randomly displaced supercells, with Born charges found by perturbation theory with r²SCAN.", "The strongest bonds set the cubic forces' share, which says little of a loosely held atom.", "The carriers' medians are weighted by the heat that each mode carries, and that of the free path needn't be the product of the other two. These medians follow whichever modes still carry the heat, so more scattering can raise them.", "Branches are counted from the lowest at each wavevector.", "The phonons' mesh has 945 wavevectors, and a listed mode's share of the heat is that of all its equivalent wavevectors together. The modes nearest Γ also stand for the longer waves that the mesh misses, so their shares, and those of the lowest frequencies, depend on the mesh.", "Tunnelling between branches is in the conductivity, and is left out of the shares of the heat and of the medians.", "An element's sites are numbered in the order in which the structure lists them.", "Wavevectors q are in the reciprocal axes of the conventional cell."], "structure": {"cell": {"a": 6.676, "b": 3.842, "c": 7.996, "beta": 107.52}, "sites": [["Ca", "2e", 0.1767, 0.25, 0.3725], ["Ca", "2e", 0.191, 0.25, 0.9661], ["Zn", "2e", 0.5339, 0.25, 0.7497], ["As", "2e", 0.6931, 0.25, 0.3034], ["N", "2e", 0.8327, 0.25, 0.8286]], "relaxed_in": "r²SCAN", "starting_structure": "a calculated one from the Alexandria database"}, "values": {"conductivity_W_per_m_K": 4.1, "conductivity_by_axis_W_per_m_K": {"a": 4.0, "b": 5.3, "c": 2.9}, "principal_conductivities_W_per_m_K": [2.9, 4.2, 5.3], "isotopically_pure_conductivity_W_per_m_K": 4.2, "conductivity_in_100_nm_grains_W_per_m_K": 2.6, "conductivity_by_axis_within_one_100_nm_grain_W_per_m_K": {"a": 2.5, "b": 3.7, "c": 1.6}, "frequency_below_which_heat_is_carried_in_100_nm_grains_cm-1": {"50%": 69, "90%": 203}, "percent_of_heat_by_the_lowest_three_branches_in_100_nm_grains": 64, "lattice_thermal_diffusivity_mm2_per_s": 2.2, "isochoric_heat_capacity_MJ_per_m3_K": 1.89, "heat_carriers": {"median_free_path_nm": 43, "median_speed_km_per_s": 2.9, "median_lifetime_ps": 14, "percent_of_heat_capacity_that_carries_half_the_heat": 0.63}, "frequency_below_which_heat_is_carried_cm-1": {"50%": 50, "90%": 151}, "percent_of_heat_by_frequency_cm-1": {"0 to 25": 11, "25 to 50": 39, "50 to 75": 20, "75 to 100": 13, "100 to 125": 4, "125 to 150": 3, "150 to 175": 2, "175 to 200": 1, "200 to 225": 1, "225 to 250": 1, "over 250": 4}, "percent_of_heat_by_branch": {"1": 22, "2": 29, "3": 25, "4": 4, "5": 3, "6": 2, "7 to 30": 15}, "modes_that_carry_the_most_heat": [{"branch": 3, "at": "q = (1/9, 0, −1/7)", "equivalent_wavevectors": 2, "frequency_cm-1": 35, "speed_km_per_s": 4.8, "lifetime_ps": 65, "percent_of_heat": 3.2}, {"branch": 3, "at": "q = (0, 1/15, 0)", "equivalent_wavevectors": 2, "frequency_cm-1": 36, "speed_km_per_s": 6.1, "lifetime_ps": 42, "percent_of_heat": 3.2}, {"branch": 3, "at": "q = (0, 0, 1/7)", "equivalent_wavevectors": 2, "frequency_cm-1": 32, "speed_km_per_s": 5.0, "lifetime_ps": 60, "percent_of_heat": 3.1}, {"branch": 2, "at": "q = (0, 1/15, 1/7)", "equivalent_wavevectors": 4, "frequency_cm-1": 29, "speed_km_per_s": 3.3, "lifetime_ps": 72, "percent_of_heat": 2.8}, {"branch": 1, "at": "q = (1/9, 0, 0)", "equivalent_wavevectors": 2, "frequency_cm-1": 17, "speed_km_per_s": 2.9, "lifetime_ps": 160, "percent_of_heat": 2.6}, {"branch": 2, "at": "q = (1/9, 1/15, −1/7)", "equivalent_wavevectors": 4, "frequency_cm-1": 30, "speed_km_per_s": 3.1, "lifetime_ps": 65, "percent_of_heat": 2.2}, {"branch": 3, "at": "q = (1/9, 0, 0)", "equivalent_wavevectors": 2, "frequency_cm-1": 32, "speed_km_per_s": 5.5, "lifetime_ps": 37, "percent_of_heat": 2.2}, {"branch": 3, "at": "q = (1/9, 1/15, 0)", "equivalent_wavevectors": 4, "frequency_cm-1": 49, "speed_km_per_s": 5.8, "lifetime_ps": 18, "percent_of_heat": 2.1}], "heat_capacity_weighted_anharmonic_linewidth_percent_of_frequency": 2.1, "cubic_forces_at_classical_thermal_displacements_percent_of_harmonic": 19, "four_phonon_percent_of_heat_carrying_phonons_scattering": 5, "tunnelling_percent_of_conductivity": 4}, "ground_state": {"method": "r²SCAN", "program": "dft", "energy_above_hull_meV_per_atom": 0, "magnetic_order": "none"}, "notes_on_the_results": {"notes": ["The direction of the lowest principal value lies 3° from c.", "The conductivity would be 6% higher without four-phonon scattering, and 1% lower in the relaxation-time approximation.", "Our own correction for the longest sound waves, which phono3py's mesh samples poorly, gives 14% of the conductivity.", "The grains' walls are taken to scatter every phonon. The conductivity in grains includes 0.18 W/(m K) of tunnelling, which was calculated again with the walls' scattering added to the modes' widths. The values by axis within one grain include tunnelling.", "Tunnelling isn't calculated again for the mean values without four-phonon scattering and with one isotope of each element, but is held at 0.18 W/(m K).", "By the fitted force constants, the lowest optical mode at Γ is 72 cm⁻¹, with 59% of its kinetic energy on Zn, 23% on Ca (18% on Ca1) and 15% on As; and the lowest mode of the waves that double the cell, at q = (0, 0, 1/2), is 50 cm⁻¹, moving the atoms mostly along a, with 37% of its kinetic energy on Zn, 30% on As and 27% on Ca (18% on Ca2). A mode can be low because its atoms are heavy, so these shares needn't show which atom is held most loosely.", "A separate calculation of its harmonic spectrum, by frozen waves, found no imaginary mode at its own wavevectors.", "The remaining notes are on the crystal's structure and ground state.", "At its size, the gap in r²SCAN is typically 20 to 40% too narrow, by our tests, and can be under half the real one."]}, "run_times": {"this_property": ["Drawing of randomly displaced supercells: 2 s on 4 vCPUs (AMD EPYC).", "r²SCAN single point, 98 runs: from 6 s (40 atoms, 12 k-points) to 22 s (50 atoms, 18 k-points) on 16 vCPUs (AMD EPYC), summing to 19 min.", "r²SCAN single point, 48 runs: from 15 s (30 atoms, 10 k-points) to 28 s (30 atoms, 12 k-points) on 4 vCPUs (AMD EPYC), summing to 17 min.", "r²SCAN DFPT permittivity and Born charges with their ground state (10 atoms, 120 k-points, 504-point k-mesh for the density and further k-points of its own for the field's response): 2.5 min on 16 vCPUs (AMD EPYC).", "phono3py and FourPhonon, phonon Boltzmann transport with three-phonon scattering and randomly sampled four-phonon processes, after a fit of force constants to given forces (10 atoms, 945 three-phonon q-points): 5.6 min on 16 vCPUs (Intel Xeon).", "Together these used 8.3 vCPU-hours."]}}